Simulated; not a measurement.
{"material": "amorphous Bi₂₂Ta₁₇Te₆₁ oxide", "family": "optical oxide films and glasses", "design": {"base": "Te", "second": "Bi", "second_percent": 22, "third": "Ta", "third_percent": 17, "fourth": null, "fourth_percent": 0}, "nominal_atomic_percent": {"Bi": 7.39, "O": 66.39, "Ta": 5.71, "Te": 20.5}, "method": "One cell of this glass, which learned potentials quenched from the melt and DFT then relaxed. One cell's values scatter about the glass's. Springs kept the hot anions from pairing. So fast a quench leaves more disorder than a real glass has, and the composition may really crystallise or unmix. VASP then calculated the cells in r²SCAN+rVV10 at one k-point, without spin. A cell counts as relaxed if no force is over 0.15 eV/Å. A learned potential proposes how the ions follow a strain or a field, and directions in which it slides are pinned. That can leave one cell's modulus a fifth too high. The moduli are Voigt's averages, an upper bound. Neighbours are counted within 1.32 times the cation's usual distance to its three nearest anions, and their means are over the cations. The mean bond length averages each kind of bond's median. The formation energy is from the elements' crystals and molecules, whose runs had their own cutoff and k-meshes, with no correction. The electrons' responses are plain r²SCAN's. ε∞ and the Born charges are from our DFT code, by perturbation theory on a 3×3×3 mesh, and the ions' part of κ from its r²SCAN+rVV10 forces at one k-point. For the charges and the ions' part, our DFT code first relaxed each cell's atoms and volume again, in r²SCAN+rVV10. ε∞, the other values and any relaxed structure shown are of the cells as VASP had relaxed them. The spectrum is VASP's, of independent electrons on a 2×2×2 mesh, with the empty bands raised by HSE06's shift. Tauc's line is fitted where α is 30,000 to 200,000 per cm, and no gap is given where it ends well below the cells' lowest transitions. The index is at 633 nm, from our DFT code's ε∞, with that spectrum's dispersion.", "check_against_measurements": {"summary": "Against measurements on dense films and bulk glasses of oxides and oxynitrides, this method's mean error, and its root-mean-square error in a change, were: density 1% low and 5% (45 cases); Young's modulus 18% low and 21% (29 cases); index 1% high and 3% (34 cases); dielectric constant κ 3% low and 37% (76 cases); Tauc gap 13% low and 23% (31 cases, and 1 with no value). Over amorphous materials of all sorts, they were 1% high and 2% for 50 bond lengths, and 1% high and 13% for 53 coordination numbers. No formation energy or thermal conductivity was compared. Those cases had ε∞, the Born charges and the forces from VASP, so the index and κ with our DFT code's haven't been compared with measurements.", "properties": {"density": {"bar": "met", "least_change_taken_as_resolved": "12%"}, "Young's modulus": {"bar": "missed, with an error in a change of 21% (23% among films), against a bar of 11% and 64% for predicting no change", "least_change_taken_as_resolved": "26%"}, "refractive index": {"bar": "missed, with an error in a change of 4.1% among films, against a bar of 3.5% and 19% for predicting no change", "least_change_taken_as_resolved": "7%"}, "dielectric constant κ": {"bar": "missed, with an error in a change of 37% (45% among films), against a bar of 15% and 90% for predicting no change", "least_change_taken_as_resolved": "57%"}, "Tauc gap": {"bar": "missed, with an error in a change of 23%, against a bar of 9% and 39% for predicting no change", "least_change_taken_as_resolved": "26%"}, "mean bond length": {"bar": "missed, with an error in a change of 2.7% among films, against a bar of 2% and 22% for predicting no change", "least_change_taken_as_resolved": "4%"}, "mean coordination number": {"bar": "missed, with an error in a change of 13% (15% among films), against a bar of 10% and 69% for predicting no change", "least_change_taken_as_resolved": "17%"}}}, "atoms_in_the_cell": {"Bi": 8, "O": 69, "Ta": 6, "Te": 21}, "density_g_per_cm3": 6.683, "youngs_modulus_gpa": 53.161, "mean_coordination": 4.971, "mean_bond_length_angstrom": 2.108, "formation_energy_ev_per_atom": -1.553, "static_dielectric_constant": 28.638, "refractive_index": 2.252, "tauc_gap_ev": 3.673, "bulk_modulus_gpa": 35.977, "shear_modulus_gpa": 21.201, "electronic_dielectric_constant": 4.777, "hse06_gap_between_levels_at_gamma_ev": 3.928, "failures": [], "structure_from_the_learned_potential": {"cubic_cell_side_angstrom": 11.717, "positions_angstrom": {"Bi": [[4.966, 9.773, 9.893], [2.591, 0.674, 9.221], [0.155, 5.649, 2.053], [3.667, 9.852, 6.55], [7.268, 4.067, 8.321], [8.106, 10.603, 11.647], [3.987, 4.157, 1.699], [8.619, 7.553, 9.163]], "O": [[2.576, 4.491, 9.739], [8.632, 3.171, 3.232], [4.062, 4.426, 5.066], [4.804, 7.398, 5.55], [2.535, 8.163, 3.766], [10.557, 3.163, 7.609], [7.61, 3.713, 0.643], [5.124, 11.032, 4.873], [5.119, 5.139, 11.669], [7.55, 8.956, 3.715], [9.29, 8.747, 11.304], [10.033, 2.51, 1.027], [0.18, 11.499, 0.832], [5.15, 9.969, 2.316], [4.232, 6.305, 3.004], [8.034, 2.988, 6.437], [9.336, 9.503, 8.153], [5.951, 0.089, 11.267], [11.139, 2.312, 10.451], [10.241, 9.9, 4.277], [10.597, 2.782, 4.957], [2.783, 10.999, 11.189], [8.25, 5.657, 4.062], [7.986, 0.281, 8.31], [8.566, 2.345, 10.22], [9.012, 0.772, 4.637], [0.973, 4.398, 0.273], [2.866, 2.546, 3.032], [6.07, 6.094, 9.187], [4.52, 8.196, 8.396], [1.283, 4.882, 7.129], [1.551, 1.291, 5.143], [9.47, 5.208, 1.471], [11.561, 4.782, 9.505], [7.386, 8.707, 1.058], [0.582, 8.987, 10.292], [8.976, 5.339, 8.269], [5.122, 7.981, 11.222], [0.301, 11.518, 8.844], [4.587, 2.181, 0.802], [7.876, 10.474, 5.874], [2.399, 9.85, 8.383], [11.09, 6.043, 4.337], [1.55, 7.318, 1.215], [0.349, 11.552, 3.371], [1.943, 5.098, 3.347], [10.88, 6.797, 0.042], [7.054, 8.046, 7.382], [5.367, 1.818, 4.64], [8.273, 6.195, 11.011], [3.724, 0.456, 6.832], [5.593, 10.493, 7.672], [3.84, 5.781, 7.662], [4.475, 1.848, 9.571], [2.042, 10.052, 1.975], [9.456, 10.942, 2.109], [1.536, 2.49, 8.666], [10.95, 7.195, 8.898], [1.488, 10.213, 5.761], [7.297, 6.474, 1.82], [0.153, 3.268, 2.861], [7.119, 9.635, 9.734], [1.917, 1.747, 11.22], [5.388, 2.863, 6.913], [6.427, 5.259, 6.711], [9.786, 7.623, 2.513], [7.122, 11.675, 2.983], [9.809, 11.517, 10.694], [5.91, 4.079, 2.703]], "Ta": [[5.493, 6.96, 7.29], [8.526, 10.699, 4.127], [7.665, 10.264, 7.801], [1.051, 3.333, 10.46], [8.872, 7.224, 0.697], [7.682, 4.64, 2.404]], "Te": [[10.2, 2.136, 2.968], [5.7, 1.94, 11.008], [11.219, 10.204, 2.237], [9.532, 7.046, 4.343], [4.543, 6.356, 10.385], [6.261, 8.248, 2.519], [3.222, 6.401, 4.583], [0.354, 11.595, 5.309], [2.868, 4.113, 7.859], [1.643, 3.259, 4.224], [5.843, 3.799, 5.243], [5.258, 0.042, 3.1], [2.941, 8.379, 1.899], [2.077, 0.215, 0.915], [10.965, 5.039, 7.686], [0.417, 6.993, 10.385], [5.527, 0.836, 6.376], [0.471, 9.696, 8.474], [9.582, 1.924, 6.303], [9.333, 3.811, 11.533], [9.932, 1.153, 9.446]]}}, "structure_relaxed_by_dft": {"cubic_cell_side_angstrom": 11.757, "positions_angstrom": {"Bi": [[4.982, 9.79, 9.917], [2.579, 0.687, 9.211], [0.177, 5.651, 2.043], [3.735, 9.879, 6.577], [7.309, 4.074, 8.365], [8.099, 10.636, 11.678], [3.996, 4.152, 1.709], [8.633, 7.597, 9.24]], "O": [[2.574, 4.485, 9.754], [8.658, 3.175, 3.222], [4.099, 4.448, 5.063], [4.831, 7.409, 5.566], [2.556, 8.135, 3.69], [10.584, 3.228, 7.6], [7.647, 3.727, 0.639], [5.171, 11.066, 4.918], [5.121, 5.151, 11.707], [7.604, 8.989, 3.79], [9.283, 8.758, 11.329], [10.091, 2.565, 1.046], [0.18, 11.559, 0.819], [5.188, 9.974, 2.389], [4.304, 6.279, 3.001], [8.062, 2.951, 6.497], [9.349, 9.513, 8.175], [5.954, 0.07, 11.308], [11.14, 2.326, 10.484], [10.293, 9.952, 4.27], [10.594, 2.862, 4.948], [2.768, 11.052, 11.181], [8.292, 5.67, 4.058], [8.037, 0.267, 8.41], [8.58, 2.398, 10.223], [9.082, 0.792, 4.655], [0.966, 4.416, 0.247], [2.853, 2.545, 3.055], [6.075, 6.102, 9.216], [4.52, 8.228, 8.388], [1.261, 4.973, 7.206], [1.472, 1.339, 5.151], [9.495, 5.225, 1.476], [11.576, 4.795, 9.533], [7.425, 8.746, 1.14], [0.644, 8.979, 10.324], [9.01, 5.36, 8.331], [5.181, 7.98, 11.229], [0.3, 11.505, 8.92], [4.546, 2.152, 0.768], [7.92, 10.559, 5.907], [2.427, 9.916, 8.41], [11.126, 6.03, 4.295], [1.577, 7.318, 1.166], [0.365, 11.584, 3.366], [1.989, 5.109, 3.344], [10.91, 6.845, 0.085], [7.063, 8.074, 7.426], [5.394, 1.82, 4.687], [8.289, 6.217, 11.083], [3.747, 0.454, 6.86], [5.631, 10.531, 7.721], [3.854, 5.785, 7.694], [4.499, 1.818, 9.606], [2.032, 10.055, 1.907], [9.494, 11.033, 2.121], [1.489, 2.505, 8.683], [10.951, 7.214, 9.001], [1.596, 10.289, 5.705], [7.306, 6.49, 1.841], [0.169, 3.284, 2.877], [7.153, 9.663, 9.772], [1.873, 1.735, 11.237], [5.388, 2.882, 6.937], [6.448, 5.268, 6.73], [9.808, 7.634, 2.533], [7.147, 11.708, 3.016], [9.794, 11.621, 10.768], [5.937, 4.039, 2.693]], "Ta": [[5.513, 6.974, 7.309], [8.572, 10.758, 4.144], [7.693, 10.304, 7.827], [1.019, 3.339, 10.466], [8.887, 7.249, 0.731], [7.694, 4.644, 2.407]], "Te": [[10.24, 2.173, 2.986], [5.698, 1.915, 11.054], [11.249, 10.284, 2.213], [9.585, 7.039, 4.346], [4.57, 6.368, 10.424], [6.323, 8.27, 2.603], [3.253, 6.401, 4.537], [0.374, 11.596, 5.301], [2.839, 4.156, 7.87], [1.643, 3.267, 4.241], [5.863, 3.816, 5.285], [5.287, 0.007, 3.145], [2.942, 8.411, 1.838], [2.078, 0.232, 0.864], [10.977, 5.092, 7.731], [0.394, 6.998, 10.457], [5.537, 0.874, 6.418], [0.523, 9.708, 8.529], [9.651, 1.962, 6.313], [9.372, 3.848, 11.591], [9.918, 1.171, 9.487]]}}, "run_times": ["r²SCAN response to a field in our DFT code, 8 runs (96 to 104 atoms): 38 to 47 s each on one H100.", "r²SCAN+rVV10 relaxation in our DFT code, 4 runs (96 to 104 atoms): 95 to 372 s each on 8 vCPUs (AMD EPYC, Intel Xeon).", "r²SCAN+rVV10 force constants in our DFT code, along moves proposed by the learned potential PET-MAD-S 1.6, 4 runs (96 to 104 atoms): 212 to 402 s each on 8 vCPUs (AMD EPYC, Intel Xeon)."]}